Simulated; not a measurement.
{"series": "A molecule breaks one of a surface atom's bonds (the etchant: HF; the proton's relay: a group of the surface; the surface: amorphous Si₂N₂O with 1.7 NH₂, 3.4 OH and 3.4 NH per nm²; the site: 2; the bond: to *N (a back bond); the atom's bonds to the solid: 3)", "what_changes": "the atom's end groups", "about": "These values are gathered from the members' own records, and the series may have further members that aren't given here. A pair of members is compared in the methods that have both. The methods disagree on it if two put it in opposite orders, each by more than any stated margin, and it's otherwise too close to tell if one is within that margin. Signs are counted likewise. A percentage is null where the mean size is within the margin. Agreement between methods doesn't show that they're right.", "quantities": [{"quantity": "the adsorption energy, in eV", "methods_and_checks": ["Plane-wave PAW DFT on slabs in VASP 6.6.1, with no zero-point terms. A learned potential proposed the structures, r²SCAN+rVV10 converged them, and any other method is a single point on those. Where 17 saddles from the same search were set against experiments, mostly for small molecules on silicon and metals, r²SCAN+rVV10's energy from the gas was off by 0.38 eV on average (70% of their mean size), and too low in 16. Against seven measured activation energies of eliminations from silanes, halodisilanes and germanes in the gas, r²SCAN+rVV10 with zero-point terms was off by 0.18 eV on average (8%), and missed our mark on the changes between like reactions (0.28 eV off, or about 100% of their mean size). On those molecules ωB97M-V (7%) and CCSD(T) (5%) met our marks. The highest step of one atom's removal didn't predict the measured activation energies of eight whole etches of Si and SiO₂, and missed our mark. Three of those, all by halogens or their atoms, had a stage for which no path to a stable product was found, and the other five were off by 0.8 eV on average (about 80%). These checks, and any counts of repeated searches, are from calculations in our DFT code, another code. The quickest 26 of 28 steps that were searched afresh in both codes had the same sort of outcome, though in one a search found only a part of the path. Their r²SCAN+rVV10 barriers and other energies differed by a mean 0.018 eV (under 2%), and by at most 0.05 eV but for two reaction energies (0.13 and 0.28 eV), whose searches probably found different products. The other 2 weren't compared. RPBE has no dispersion term, so can put a state that dispersion binds, as it does a large adsorbed molecule, far too high. The methods' agreement is therefore also counted without it."], "members": [{"member": "(NH₂)", "note": "Its own record lists a doubt.", "r²SCAN+rVV10": -0.99, "HSE06-D3(BJ)": -0.92, "rev-vdW-DF2": -0.94, "RPBE": -0.61}, {"member": "F", "note": "Its own record lists a doubt.", "r²SCAN+rVV10": -0.83, "HSE06-D3(BJ)": -0.76, "rev-vdW-DF2": -0.79, "RPBE": -0.48}], "agreement": {"margin": 0.03, "all methods but RPBE": {"on_each_member's_sign": {"agree": 2, "disagree": 0}, "on_each_pair's_order": {"agree": 1, "disagree": 0}}, "all methods": {"on_each_member's_sign": {"agree": 2, "disagree": 0}, "on_each_pair's_order": {"agree": 1, "disagree": 0}}, "HSE06-D3(BJ) against r²SCAN+rVV10": {"on_each_member's_sign": {"agree": 2, "disagree": 0}, "on_each_pair's_order": {"agree": 1, "disagree": 0}, "mean_difference": 0.07, "mean_absolute_difference_as_percent_of_the_mean_size": 7.7, "mean_absolute_difference_in_changes_between_members_as_percent_of_their_mean_size": 0.0}, "rev-vdW-DF2 against r²SCAN+rVV10": {"on_each_member's_sign": {"agree": 2, "disagree": 0}, "on_each_pair's_order": {"agree": 1, "disagree": 0}, "mean_difference": 0.045, "mean_absolute_difference_as_percent_of_the_mean_size": 4.9, "mean_absolute_difference_in_changes_between_members_as_percent_of_their_mean_size": 6.3}, "RPBE against r²SCAN+rVV10": {"on_each_member's_sign": {"agree": 2, "disagree": 0}, "on_each_pair's_order": {"agree": 1, "disagree": 0}, "mean_difference": 0.365, "mean_absolute_difference_as_percent_of_the_mean_size": 40.1, "mean_absolute_difference_in_changes_between_members_as_percent_of_their_mean_size": 18.8}}}]}